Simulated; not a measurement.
{"formula": "AlGeTe3", "space_group": "P-31m", "property": "spin–orbit splittings at the band edges", "method": {"name": "r²SCAN with spin–orbit coupling", "program": "dft", "known_error": "In our tests on 11 semiconductors with no atom heavier than tellurium, r²SCAN's split-off energies were typically 5% under the measured ones (in Carrier and Wei, arXiv:cond-mat/0403409), while its gaps are usually too narrow, and its spin splittings have had only one test against measurement (Sakano et al., arXiv:1205.3005)."}, "notes": ["The bands, and so the gap, were made self-consistent with spin–orbit coupling, with no atom moved.", "The crystal has an inversion, which with time reversal keeps every level twofold, so no band's spins are split.", "The remaining notes are on the crystal's structure and ground state.", "The gap in r²SCAN+rVV10 is typically 20 to 30% too narrow, by our tests.", "With spin–orbit coupling a gap in r²SCAN+rVV10 is usually too narrow, so it needn't be nearer the real one than the gap without."], "values": {"r²SCAN_gap_without_the_coupling_eV": 1.39, "r²SCAN_gap_with_the_coupling_eV": 1.16, "valence_top_at": "A", "conduction_bottom_at": "Γ", "valence_spin_splitting_meV": 0, "valence_spin_splitting_coefficient_α_eV_Å": 0, "conduction_spin_splitting_meV": 0, "conduction_spin_splitting_coefficient_α_eV_Å": 0}, "structure": {"cell": {"a": 6.935, "c": 7.166}, "sites": [["Al", "2c", "1/3", "2/3", 0], ["Ge", "2e", 0, 0, 0.1662], ["Te", "6k", 0.3623, 0, 0.2469]], "relaxed_in": "r²SCAN+rVV10", "starting_structure": "a calculated one, made by putting other elements into a structure from the Materials Project or the Crystallography Open Database and relaxing it with the learned potential PET-OMat"}, "ground_state": {"method": "r²SCAN+rVV10", "program": "dft", "energy_above_hull_meV_per_atom": 0, "magnetic_order": "none"}, "notes_on_the_results": {"notes": ["Without the coupling, neither edge is a threefold level that lies clear of the other bands, so no split-off energy is given."]}, "run_times": {"this_property": ["r²SCAN single point, 2 runs (10 atoms): 7 s (4×4×4 k-mesh) and 8 s (150 k-points) on 4 vCPUs (AMD EPYC).", "r²SCAN single point with band energies, 4 runs (10 atoms, 4×4×4 k-mesh): from 7 s (bands at 35 k-points) to 35 s (bands at 60 k-points) on 4 vCPUs, summing to 67 s.", "r²SCAN+SOC single point with band energies (10 atoms, 4×4×4 k-mesh, with a search for the band edges over many further k-points): 11 s on 16 vCPUs (AMD EPYC).", "Together these used 8.4 vCPU-minutes."]}}